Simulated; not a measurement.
{"formula": "NaEuGeO4", "space_group": "Pnma", "property": "magnetic ordering temperature, exchange couplings and magnons", "method": {"name": "r²SCAN+U (U = 5.4 eV on Eu) linear response, with a classical Monte Carlo", "program": "The DFT code and UppASD 6.0.2", "known_error": "Our tests had too few crystals with such spins to give its error."}, "notes": ["These values belong to the calculated collinear order, which may well not be the real one, and another order would have others.", "The spins are turned slightly, with all the electrons free to relax, and the energy is mapped on E = −Σ J e·e over pairs of unit vectors, so a positive J favours parallel spins.", "The response is on a k-mesh of 64 points, with 292 empty bands and a smearing of 0.05 eV.", "The Curie–Weiss temperature is much rougher than an ordering temperature, and can have the wrong sign where couplings compete.", "With the same couplings, quantum spins S would have mean-field and Curie–Weiss temperatures (S + 1)/S times as large as these classical ones.", "The model leaves out the spins' dipolar energy, which matters where they order at a few kelvin.", "With a U the couplings and magnons may still be too strong. Classical spins order too low, which can hide that in the temperature.", "The remaining notes are on the crystal's structure and ground state.", "r²SCAN puts Eu's filled 4f levels too high, which narrows the gap of a compound of divalent Eu or closes it, and its volume can be 5% too small. It also binds trivalent Eu too weakly, by about 0.6 eV for each Eu atom beyond its usual error, in our test against measurement.", "Beside the open 4f shell of trivalent Ce, Eu or Yb, the gap in r²SCAN usually opens at the 4f levels, and was 4 to 8 times too narrow in our tests on five oxides.", "r²SCAN can choose the wrong magnetic order, or give one to a crystal that really has none."], "caution": "Some of these results are doubtful; see the notes after them.", "structure": {"cell": {"a": 11.533, "b": 6.612, "c": 5.262}, "sites": [["Na", "4a", 0, 0, 0], ["Eu", "4c", 0.2222, 0.25, 0.4916], ["Ge", "4c", 0.4064, 0.25, 0.9383], ["O", "4c", 0.0475, 0.25, 0.6837], ["O", "4c", 0.3953, 0.25, 0.2671], ["O", "8d", 0.1677, 0.5454, 0.2889]], "relaxed_in": "r²SCAN", "starting_structure": "a calculated one from the Materials Project"}, "values": {"curie_temperature_K": null}, "ground_state": {"method": "r²SCAN", "program": "dft", "energy_above_hull_meV_per_atom": 0, "magnetic_order": "ferromagnetic"}, "notes_on_the_results": {"notes": ["None of the figures below is given as a value, since its Eu has the moment of the trivalent ion, whose real orbital moment cancels its spin, so that the real crystal may lack the model's spins on Eu.", "In this calculation it is an insulator. Its spins are Eu 6.00 μB, with what they induce around them.", "The chief couplings in meV, each with the first atom's number of such neighbours: Eu–Eu −0.08 (4 at 4.27 Å), −0.01 (2 at 6.10 Å), +0.02 (2 at 6.30 Å), −0.02 (2 at 6.61 Å).", "All of one atom's couplings add up to: Eu −0.30 meV. The model fades them out between 7 and 14 Å, and each sum is of the faded ones, though the chief couplings are given whole.", "Cooled in UppASD, the model ends in another collinear order, 0.34 meV per spin below this order. In that state the Eu–Eu pairs at 4.27 Å that are parallel in this order have a mean cosine of −1.00, and the Eu–Eu pairs at 6.10 Å that are parallel in this order have a mean cosine of −1.00.", "In a classical Monte Carlo (UppASD) the cooled state orders at 1.0 K, against 1.5 K in mean field. That state isn't the collinear order that was calculated. Couplings from small turns may not hold so far from the calculated order, so they suggest only that turning some spins would lower it. The Curie–Weiss temperature is −1.2 K for these classical spins.", "In our tests this response put near neighbours' couplings up to about 4 meV too far in favour of the order that it started from. With couplings as weak as these, that can decide whether the order is stable, and raise its temperature and its magnons' energies and speeds.", "The remaining notes are on the crystal's structure and ground state.", "Its Eu has a moment of about 6 μB, which marks it as trivalent, or nearly so. The real trivalent ion has no moment in its ground state, since its orbital moment, which is left out here, cancels its spin. r²SCAN also puts its one empty majority-spin 4f level at or just above the Fermi level, which closes any real gap or makes it far too narrow."]}, "run_times": {"this_property": ["r²SCAN+U single point (28 atoms, 40 k-points, spin-polarised, light settings): 13 s on 16 vCPUs (AMD EPYC).", "r²SCAN+U single point with exchange couplings (28 atoms, 64 k-points, spin-polarised): 12 min on 16 vCPUs (AMD EPYC).", "UppASD, classical Heisenberg Monte Carlo temperature scan with the model's ground state (4 spins and 228 couplings per cell, supercells of some thousands of spins): 28 s on 16 vCPUs (AMD EPYC).", "Together these used 3.3 vCPU-hours."]}}